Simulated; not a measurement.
{"material": "amorphous SiO₂/largely crystalline HfO₂ with an oxide layer of 75% Po and 25% La", "family": "dipole layers between amorphous silica and largely crystalline hafnia", "design": {"dopant": "La", "codopant": "Po", "share": 75}, "added_cations_1e14_per_cm2": {"La": 1.81, "Po": 5.44}, "method": "Learned potentials made this structure. NEP89 quenched the two films, and PET-MAD relaxed them, and then, with every mass set to 25 u, melted the middle of the stack at 5000 K, held it at 3200 K for 4.5 ps, cooled it to 1400 K in 9 ps and then to 100 K, and relaxed it. r²SCAN at 500 eV (PAW, Γ point, dipole correction) then relaxed it for up to 12 steps, towards 0.12 eV/Å. Atoms tagged 0 stayed where the potentials put them, and those tagged 2 moved as one body. The undoped stacks' and crystalline oxides' values were calculated beforehand in the DFT code, with the same PAW files. A threshold shift is the vacuum step of a blank, which is the same stack with a layer of HfO₂, less this stack's.", "check_against_measurements": "This method missed its check: for six elements, differences between mean shifts were 0.32 V off, where 0.25 was allowed and predicting no change gives 0.44. That supports a large change's direction, and not its size. The other quantities are unchecked. No measured shift was compared for Po.", "limits": "There is no silicon channel, gate metal or fixed charge, and the layer was put at the interface by hand. The potentials have no explicit long-range electrostatics. PET-MAD's energies favour large dipoles more than r²SCAN's do, so it probably exaggerates differences between layers. The slab's free faces can set its gap. The melt's height is fixed by an assumed volume for each oxide, which the added thickness mostly repeats.", "note": "This is one small glass. Its step scatters from glass to glass by 0.6 to 1.2 V, depending on the layer, so only the mean of many is a prediction. A state's shares are as the DFT code divides it among the atoms, and another division would give other shares.", "zero_of_the_shifts": "The blank only adds HfO₂ to HfO₂, which should shift nothing, yet its vacuum step lies 0.26 ± 0.05 V from that of the stack with no layer, for an unknown cause. So the zero of these shifts is unsure by about that much, and those from the blank were mostly more negative than the measured ones.", "threshold_shift_of_all_cells_V": {"mean": -0.697, "standard_error": 0.066, "cells": 127, "mean_from_the_stack_with_no_layer": -0.438}, "r2SCAN": {"vacuum_step_hafnia_less_silica_eV": -0.31, "slab_gap_eV": 1.889, "highest_filled_state_shares": {"O": 0.95, "Si": 0.0, "Hf": 0.05, "Po": 0.0, "La": 0.01}, "lowest_empty_state_shares": {"O": 0.47, "Si": 0.03, "Hf": 0.01, "Po": 0.5, "La": 0.0}, "threshold_shift_V": -1.551, "largest_force_left_eV_per_angstrom": 0.246, "dopants": {"La": {"effective_coordination_number": 6.64, "oxygen_bond_angstrom": 2.493, "share_of_its_oxygens_on_Si": 0.13, "share_of_its_oxygens_on_Hf": 1.0}, "Po": {"effective_coordination_number": 3.91, "oxygen_bond_angstrom": 2.098, "share_of_its_oxygens_on_Si": 0.43, "share_of_its_oxygens_on_Hf": 0.57}}, "Si_O_Si_bridges": 40, "oxygens_on_one_Si": 16, "O_O_bonds": 0}, "structure_from_the_learned_potentials": {"cell_angstrom": [10.5, 10.5, 29.0], "elements": "O O O O Si O Si O O O O O Si O O Si Si Si O Si Si O O O Si O Si O O Si O O O Si O O O O O Si Si O O Si O O O O O Si Si O O O O O O Si Si O Si O O O Si Si O O Si O O Si O Hf Hf O O O O O O O O O O O O Hf O O Hf Hf O O O Hf Hf O O Hf O Hf Hf O Hf Hf Hf Hf O O Hf O Hf O O O O O O O O O O Hf O O O O Hf Hf Hf Hf O O O O Hf O Hf O O Hf O O O O O O Po O Po O Po Po La Po Po O O La O O O O O O O", "tags": "01001111001000010100011011110001001000001110110010001011111100011010110121211222221112211222122211121112112111222212111121112122211212222221211111111111111111111111111", "positions_angstrom": [[7.958, 3.794, 7.456], [6.293, 8.788, 9.884], [5.118, 6.359, 5.156], [9.864, 5.05, 5.905], [2.879, 9.763, 9.336], [0.754, 2.826, 9.571], [3.199, 4.441, 10.923], [1.037, 6.557, 16.142], [9.252, 0.925, 7.608], [0.346, 1.408, 5.474], [5.111, 8.682, 16.148], [6.62, 9.999, 7.47], [1.799, 3.466, 8.419], [5.679, 4.941, 7.245], [5.818, 0.955, 5.297], [9.566, 6.711, 11.444], [1.825, 1.175, 6.152], [0.859, 4.748, 12.873], [1.164, 7.209, 6.363], [4.845, 2.131, 5.848], [5.746, 4.946, 5.612], [6.348, 3.73, 9.538], [5.604, 0.386, 11.427], [1.703, 10.051, 6.158], [0.901, 1.348, 10.253], [1.95, 4.062, 11.886], [7.903, 8.546, 13.12], [0.076, 7.56, 10.415], [5.318, 7.782, 7.486], [0.31, 5.913, 6.937], [3.46, 8.271, 5.811], [4.488, 3.583, 11.417], [8.858, 8.914, 8.637], [5.643, 9.071, 8.419], [3.071, 9.222, 10.866], [2.117, 8.838, 8.236], [7.311, 4.863, 5.147], [4.976, 3.59, 5.096], [1.847, 2.175, 7.44], [2.095, 8.552, 6.638], [9.414, 7.5, 9.216], [5.904, 9.463, 18.618], [7.641, 0.542, 9.701], [9.296, 1.217, 5.978], [5.954, 3.796, 16.648], [3.02, 3.997, 9.346], [4.357, 10.012, 8.737], [9.771, 6.56, 7.962], [8.401, 6.696, 10.259], [6.4, 3.652, 7.929], [5.002, 7.804, 5.886], [8.697, 2.614, 5.402], [10.202, 0.317, 9.903], [8.28, 0.032, 5.428], [4.373, 0.736, 14.973], [7.87, 9.519, 11.807], [3.339, 7.184, 15.087], [8.971, 0.037, 8.913], [6.831, 10.144, 10.762], [6.172, 5.6, 11.512], [6.719, 10.214, 5.833], [3.318, 1.574, 5.574], [5.481, 2.404, 7.358], [2.223, 0.316, 14.025], [6.206, 9.415, 17.002], [8.514, 4.124, 5.96], [2.243, 0.722, 9.543], [6.064, 8.851, 5.208], [6.04, 4.009, 11.116], [6.923, 6.146, 17.099], [1.253, 4.799, 7.669], [1.769, 7.014, 14.759], [6.508, 2.311, 22.08], [3.436, 9.392, 15.227], [7.973, 2.308, 23.473], [7.007, 3.167, 12.075], [7.531, 3.004, 19.056], [1.255, 5.811, 22.084], [1.255, 9.315, 22.08], [1.258, 2.314, 22.09], [9.231, 9.324, 21.883], [4.019, 7.565, 23.839], [5.18, 0.656, 20.315], [4.971, 2.257, 18.328], [2.378, 9.417, 16.967], [6.825, 4.056, 23.902], [3.982, 9.325, 21.884], [8.443, 0.343, 15.97], [3.458, 6.041, 11.085], [4.017, 4.063, 23.85], [5.395, 7.559, 22.374], [7.978, 5.808, 23.472], [9.158, 7.52, 12.786], [1.58, 7.564, 23.892], [9.233, 2.312, 21.891], [5.389, 0.561, 22.372], [6.466, 4.638, 18.691], [10.099, 5.254, 11.908], [8.403, 9.468, 14.334], [0.139, 0.564, 22.375], [5.138, 4.239, 20.203], [4.212, 9.238, 19.816], [1.373, 0.551, 18.115], [6.83, 7.559, 23.898], [3.439, 5.87, 19.692], [6.654, 1.155, 18.835], [7.978, 9.313, 23.469], [3.703, 2.293, 19.837], [7.889, 0.68, 20.288], [0.097, 0.59, 20.182], [2.727, 5.811, 23.469], [6.505, 9.31, 22.084], [2.726, 2.312, 23.478], [9.265, 4.063, 23.846], [10.276, 3.949, 20.24], [1.574, 0.561, 23.902], [2.682, 1.855, 17.097], [4.111, 9.072, 13.202], [10.447, 7.538, 20.288], [7.753, 9.011, 16.826], [9.264, 0.56, 23.848], [9.613, 7.2, 17.98], [2.782, 7.936, 19.221], [9.73, 5.779, 19.595], [6.822, 0.561, 23.898], [1.129, 1.218, 11.847], [4.016, 0.564, 23.846], [1.577, 4.065, 23.904], [0.142, 7.564, 22.371], [9.406, 2.121, 19.677], [1.207, 7.796, 17.888], [0.141, 4.06, 22.378], [1.468, 5.904, 18.739], [9.232, 5.814, 21.887], [9.27, 7.565, 23.84], [3.985, 5.809, 21.886], [2.726, 9.316, 23.468], [3.982, 2.316, 21.892], [5.39, 4.057, 22.378], [3.578, 4.013, 15.712], [6.506, 5.807, 22.087], [4.482, 2.199, 16.298], [6.53, 7.705, 13.261], [8.582, 0.863, 17.921], [7.774, 5.795, 19.55], [1.508, 6.103, 13.476], [4.503, 5.685, 17.952], [0.308, 2.246, 18.139], [5.039, 7.304, 11.739], [2.792, 0.462, 19.522], [5.074, 5.518, 15.927], [7.766, 4.901, 14.647], [0.356, 10.26, 13.579], [8.805, 6.237, 16.275], [8.837, 9.184, 19.49], [3.651, 0.314, 12.27], [8.478, 3.36, 13.624], [9.519, 4.716, 17.395], [7.852, 1.934, 14.92], [1.406, 4.02, 17.165], [10.388, 0.519, 15.41], [0.266, 3.87, 14.08], [2.689, 3.91, 19.446], [1.338, 8.559, 14.472], [4.998, 7.46, 20.301], [6.272, 0.582, 16.753], [0.149, 9.473, 18.089]]}, "structure_after_r2SCAN": {"cell_angstrom": [10.5, 10.5, 29.0], "elements": "O O O O Si O Si O O O O O Si O O Si Si Si O Si Si O O O Si O Si O O Si O O O Si O O O O O Si Si O O Si O O O O O Si Si O O O O O O Si Si O Si O O O Si Si O O Si O O Si O Hf Hf O O O O O O O O O O O O Hf O O Hf Hf O O O Hf Hf O O Hf O Hf Hf O Hf Hf Hf Hf O O Hf O Hf O O O O O O O O O O Hf O O O O Hf Hf Hf Hf O O O O Hf O Hf O O Hf O O O O O O Po O Po O Po Po La Po Po O O La O O O O O O O", "tags": "01001111001000010100011011110001001000001110110010001011111100011010110121211222221112211222122211121112112111222212111121112122211212222221211111111111111111111111111", "positions_angstrom": [[7.958, 3.794, 7.456], [6.321, 8.741, 9.85], [5.118, 6.359, 5.156], [9.864, 5.05, 5.905], [2.904, 9.697, 9.397], [0.782, 2.787, 9.578], [3.269, 4.293, 10.898], [1.11, 6.152, 15.916], [9.252, 0.925, 7.608], [0.346, 1.408, 5.474], [5.202, 8.26, 15.828], [6.62, 9.999, 7.47], [1.799, 3.466, 8.419], [5.679, 4.941, 7.245], [5.818, 0.955, 5.297], [9.61, 6.413, 11.306], [1.825, 1.175, 6.152], [0.86, 4.505, 12.698], [1.164, 7.209, 6.363], [4.845, 2.131, 5.848], [5.746, 4.946, 5.612], [6.377, 3.699, 9.525], [6.0, 0.068, 11.78], [1.703, 10.051, 6.158], [0.906, 1.321, 10.304], [2.043, 3.816, 11.835], [8.08, 8.251, 12.884], [0.074, 7.427, 10.386], [5.318, 7.782, 7.486], [0.31, 5.913, 6.937], [3.46, 8.271, 5.811], [4.538, 3.4, 11.379], [8.858, 8.914, 8.637], [5.643, 9.071, 8.419], [3.19, 9.013, 10.82], [2.117, 8.838, 8.236], [7.311, 4.863, 5.147], [4.976, 3.59, 5.096], [1.847, 2.175, 7.44], [2.095, 8.552, 6.638], [9.396, 7.484, 9.21], [6.1, 8.986, 18.252], [7.709, 0.508, 9.746], [9.296, 1.217, 5.978], [6.086, 3.363, 16.267], [3.067, 3.94, 9.303], [4.357, 10.012, 8.737], [9.771, 6.56, 7.962], [8.399, 6.562, 10.172], [6.4, 3.652, 7.929], [5.002, 7.804, 5.886], [8.697, 2.614, 5.402], [10.299, 0.237, 9.822], [8.28, 0.032, 5.428], [4.622, 0.414, 14.426], [8.24, 9.151, 11.51], [3.366, 6.816, 14.795], [9.016, 0.024, 8.902], [7.05, 9.956, 10.773], [6.173, 5.442, 11.57], [6.719, 10.214, 5.833], [3.318, 1.574, 5.574], [5.481, 2.404, 7.358], [2.349, -0.041, 13.842], [6.347, 8.978, 16.637], [8.514, 4.124, 5.96], [2.3, 0.668, 9.736], [6.064, 8.851, 5.208], [6.084, 3.88, 11.114], [7.021, 5.716, 16.751], [1.253, 4.799, 7.669], [1.768, 6.711, 14.551], [6.712, 1.83, 21.698], [3.453, 8.912, 15.056], [8.177, 1.828, 23.091], [7.034, 2.956, 11.998], [7.687, 2.543, 18.688], [1.459, 5.33, 21.701], [1.459, 8.835, 21.698], [1.462, 1.833, 21.708], [9.435, 8.843, 21.5], [4.223, 7.084, 23.457], [5.347, 0.17, 19.925], [5.14, 1.849, 17.976], [2.606, 8.905, 16.868], [7.029, 3.576, 23.52], [4.186, 8.844, 21.501], [8.552, 0.01, 15.635], [3.498, 5.886, 11.09], [4.221, 3.582, 23.468], [5.599, 7.078, 21.991], [8.182, 5.327, 23.09], [9.213, 7.073, 12.725], [1.784, 7.083, 23.51], [9.437, 1.831, 21.508], [5.593, 0.08, 21.99], [6.617, 4.178, 18.34], [10.155, 4.92, 11.616], [8.65, 9.234, 14.002], [0.343, 0.083, 21.993], [5.301, 3.783, 19.835], [4.37, 8.72, 19.445], [1.49, 0.069, 17.88], [7.034, 7.078, 23.516], [3.585, 5.349, 19.388], [6.783, 0.703, 18.496], [8.182, 8.832, 23.087], [3.86, 1.791, 19.49], [8.037, 0.233, 19.945], [0.271, 0.116, 19.77], [2.931, 5.33, 23.087], [6.709, 8.83, 21.701], [2.93, 1.832, 23.095], [9.469, 3.582, 23.464], [10.441, 3.456, 19.859], [1.777, 0.08, 23.519], [2.88, 1.294, 16.759], [4.21, 8.69, 13.061], [10.677, 7.09, 19.853], [7.879, 8.599, 16.367], [9.468, 0.08, 23.465], [9.678, 6.734, 17.685], [2.908, 7.375, 19.024], [9.864, 5.286, 19.273], [7.026, 0.08, 23.516], [0.821, 1.247, 11.924], [4.219, 0.083, 23.464], [1.781, 3.584, 23.522], [0.346, 7.083, 21.988], [9.535, 1.663, 19.321], [1.281, 7.3, 17.751], [0.345, 3.58, 21.996], [1.557, 5.357, 18.417], [9.436, 5.333, 21.504], [9.473, 7.084, 23.457], [4.189, 5.328, 21.504], [2.93, 8.835, 23.085], [4.186, 1.835, 21.509], [5.594, 3.577, 21.995], [3.69, 3.563, 15.406], [6.71, 5.326, 21.705], [4.631, 1.801, 15.97], [6.614, 7.634, 13.017], [8.697, 0.397, 17.599], [7.911, 5.298, 19.216], [1.407, 5.938, 13.206], [4.618, 5.228, 17.611], [0.428, 1.756, 17.75], [5.059, 7.198, 11.593], [2.949, -0.024, 19.243], [5.184, 5.087, 15.64], [7.905, 4.504, 14.349], [0.489, 10.009, 13.262], [8.926, 5.799, 15.97], [8.945, 8.728, 19.136], [4.004, 0.138, 12.43], [8.602, 2.946, 13.387], [9.61, 4.257, 17.05], [7.84, 1.602, 14.672], [1.502, 3.546, 16.816], [10.439, 0.431, 14.933], [0.276, 3.69, 13.943], [2.856, 3.407, 19.088], [1.376, 8.28, 14.394], [5.212, 6.986, 19.91], [6.35, 0.146, 16.39], [0.241, 9.034, 17.65]]}, "run_times": ["melt and quench of 2 cells with the learned potential PET-MAD, 64 runs (167 atoms): 2,121 to 5,614 s each on 4 vCPUs (AMD EPYC, Intel Xeon).", "r²SCAN relaxation, 128 runs (167 atoms): 525 to 2,650 s each on 16 vCPUs (AMD EPYC, Intel Xeon).", "HSE06 single point, 4 runs (167 atoms): 605 to 1,013 s each on 16 vCPUs (AMD EPYC)."]}